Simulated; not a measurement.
{"formula": "Na6MgO4", "space_group": "P6_3mc", "property": "effective masses", "method": {"name": "r²SCAN without spin–orbit coupling or phonons, as the bare bands' conductivity masses, averaged over each edge's carriers at 300 K", "program": "The DFT code and BoltzTraP2 26.3.1", "known_error": "We have no test on bands as narrow as its holes', whose masses depend strongly on the functional, and whose real carriers often hop as small polarons, while in our tests the electrons' masses of 12 semiconductors were 8% off HSE06's."}, "notes": ["A carrier's mass is the harmonic mean over directions.", "The distance to the next band is the least at one k-point, among the states within 0.1 eV of the edge.", "The remaining notes are on the crystal's structure and ground state.", "The gap in r²SCAN is typically 20 to 30% too narrow, by our tests."], "caution": "The crystal's structure or ground state is in some doubt; see the notes after the results.", "values": {"electron_mass_mₑ": 0.42, "electron_masses_by_direction_mₑ": {"in the ab plane": 0.41, "along c": 0.44}, "electron_density_of_states_mass_mₑ": 0.41, "effective_density_of_conduction_states_at_300_K_per_cm3": 6.5e+18, "conduction_bottom_at": "Γ", "distance_to_the_next_conduction_band_eV": 2.79, "hole_mass_mₑ": 14, "hole_masses_by_direction_mₑ": {"in the ab plane": 33, "along c": 6.4}, "hole_density_of_states_mass_mₑ": 19, "effective_density_of_valence_states_at_300_K_per_cm3": 2.1e+21, "valence_top_at": "Γ", "distance_to_the_next_valence_band_eV": 0.0}, "structure": {"cell": {"a": 7.544, "c": 5.827}, "sites": [["Na", "6c", 0.1407, 0.8593, 0], ["Na", "6c", 0.4629, 0.5371, 0.3242], ["Mg", "2b", "1/3", "2/3", 0.7205], ["O", "2b", "1/3", "2/3", 0.0548], ["O", "6c", 0.1905, 0.8095, 0.6093]], "relaxed_in": "r²SCAN", "starting_structure": "a calculated one from the Materials Project"}, "ground_state": {"method": "r²SCAN", "program": "dft", "energy_above_hull_meV_per_atom": 13, "magnetic_order": "none"}, "notes_on_the_results": {"notes": ["The remaining notes are on the crystal's structure and ground state.", "Learned potentials relaxed some other structures of this formula and put them higher, and DFT didn't calculate them, so one may still be lower."]}, "run_times": {"this_property": ["r²SCAN single point with band energies (22 atoms, 36 k-points, bands at 28 k-points): 30 s on 4 vCPUs (Intel Xeon).", "r²SCAN single point with band energies, 5 runs (22 atoms, 36 k-points): from 10 s (bands at 61 k-points) to 52 s (bands at 320 k-points) on 16 vCPUs (Intel Xeon), summing to 2.6 min.", "BoltzTraP2, band interpolation and Boltzmann transport (22 atoms, 13 bands, 334 irreducible k-points): 14 s on 4 vCPUs (Intel Xeon).", "Together these used 44 vCPU-minutes."]}}